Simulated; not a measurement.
{"formula": "CaPb3Zr4O12", "space_group": "P1", "property": "orbital make-up of the electronic states", "method": {"name": "r²SCAN, with Löwdin's projections of the states", "program": "our DFT code", "known_error": "In our tests on 61 crystals, our DFT code and VASP agreed within 0.05 eV on a centre and 1 point on a share nine times in ten, but another choice of orbitals often changes a share by 10 to 60% of itself, and typically moves a centre by 0.1 eV, or by 0.3 for an early metal's d and 0.7 for a metal's p."}, "notes": ["Our DFT code projects the states on free atoms' orbitals, made orthogonal by Löwdin's method, and our own script averages over energy, so counts and shares are approximate.", "A shell's centre is the mean energy of the middle 80% of its filled states, over all its element's atoms, and its marks are the means around their 10% and 90% points. Its count includes its share of the bonds, so a formally empty shell has one too.", "What a shell has below the lowest energy that is counted, as in the 2s bands of N, O and F, is left out, so its count can be short.", "Energies are from the valence-band top, and states are counted down to −12 eV, or −17 for Pb 6s. A shell may have gaps between its marks, so its centre is a mean and needn't be a level. Weight in a distant band can pull a mark far out, and the centre too.", "The shares of the highest filled and the lowest empty state are means over any states that are degenerate with them. Those within 0.3 eV can differ, since a flatter band nearby can outweigh that state.", "The rest of the states lies in shells that aren't named, such as most elements' outer s, or in no orbital, as between the atoms. Most metals' empty p shells aren't projected on, so their neighbours' counts and shares take in part of that weight.", "The empty d shell of Ca is projected on for the shares, and not for the counts.", "The d shell of Ca is wide enough to take in part of the neighbours' states, so its weight in the filled states can be too high.", "These states are calculated without spin–orbit coupling, which would split Pb 6p.", "The remaining notes are on the crystal's structure and ground state.", "The gap in r²SCAN is typically 20 to 30% too narrow, by our tests.", "With spin–orbit coupling a gap in r²SCAN is usually too narrow, so it needn't be nearer the real one than the gap without."], "values": {"filled_shells": {"Pb 6s": {"electrons_per_atom": 1.9, "centre_eV": -5.63, "lower_mark_eV": -7.4, "upper_mark_eV": -0.6}, "Pb 6p": {"electrons_per_atom": 0.9, "centre_eV": -3.21, "lower_mark_eV": -4.4, "upper_mark_eV": -1.5}, "Zr 4d": {"electrons_per_atom": 1.8, "centre_eV": -3.48, "lower_mark_eV": -5.1, "upper_mark_eV": -1.8}, "O 2p": {"electrons_per_atom": 5.0, "centre_eV": -2.42, "lower_mark_eV": -4.2, "upper_mark_eV": -1.0}}, "shares_within_0.3_eV_of_the_valence_band_top_percent": {"O 2p": 73, "Pb 6s": 21, "Pb 6p": 2, "Zr 4d": 2, "the rest": 2}, "shares_within_0.3_eV_of_the_conduction_band_bottom_percent": {"Pb 6p": 42, "Zr 4d": 37, "O 2p": 8, "Ca 3d": 1, "Pb 6s": 1, "the rest": 11}, "shares_of_the_highest_filled_state_percent": {"O 2p": 73, "Pb 6s": 23, "Pb 6p": 1, "the rest": 2}, "shares_of_the_lowest_empty_state_percent": {"Pb 6p": 56, "Zr 4d": 23, "O 2p": 7, "Pb 6s": 1, "Ca 3d": 1, "the rest": 12}}, "structure": {"cell": {"a": 5.829, "b": 5.881, "c": 8.233, "alpha": 90.75, "beta": 90.02, "gamma": 90.15}, "sites": [["Ca", "1a", 0.0003, 0.0051, -0.0056], ["Pb", "1a", -0.0049, 0.0162, 0.4839], ["Pb", "1a", 0.5114, 0.5196, 0.9851], ["Pb", "1a", 0.5185, 0.5167, 0.4868], ["Zr", "1a", 0.0086, 0.5614, 0.7222], ["Zr", "1a", 0.0088, 0.5518, 0.2171], ["Zr", "1a", 0.5018, 0.0577, 0.7234], ["Zr", "1a", 0.5038, 0.0526, 0.217], ["O", "1a", 0.0609, 0.5976, 0.464], ["O", "1a", 0.2112, 0.8682, 0.7536], ["O", "1a", 0.2216, 0.2836, 0.159], ["O", "1a", 0.272, 0.799, 0.1712], ["O", "1a", 0.2862, 0.3544, 0.7389], ["O", "1a", 0.4519, 0.0906, 0.4636], ["O", "1a", 0.5955, 0.0921, 0.964], ["O", "1a", 0.712, 0.3612, 0.2362], ["O", "1a", 0.7404, 0.811, 0.6748], ["O", "1a", 0.7649, 0.3152, 0.6772], ["O", "1a", 0.794, 0.858, 0.2323], ["O", "1a", 0.9407, 0.5936, 0.9651]], "relaxed_in": "r²SCAN", "starting_structure": "a calculated one from the Materials Project"}, "ground_state": {"method": "r²SCAN", "program": "our DFT code", "energy_above_hull_meV_per_atom": 42, "magnetic_order": "none"}, "run_times": {"this_property": ["Our DFT code, r²SCAN single point with density of states, 2 runs (20 atoms, 75 k-points, 700-point k-mesh for the density of states): 2.8 to 3.5 min each on 16 vCPUs (Intel Xeon).", "Of these, the runs added for the analysis of the shells (methods run: r²SCAN) used 45 vCPU-minutes.", "Of these, the runs added for the analysis of the band edges (methods run: r²SCAN) used 57 vCPU-minutes.", "A calculation may also rest on runs that weren't added for it."]}}